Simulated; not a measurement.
{"formula": "C7H5AgN2", "space_group": "P2_1/c", "property": "refractive index and optical absorption", "method": {"name": "r²SCAN+rVV10 by independent particles, moved to HSE06's gap, without excitons, local fields, phonons or spin–orbit coupling", "program": "dft", "known_error": "In our tests on 54 crystals with direct gaps over 1.2 eV, it missed the refractive index measured below the gap by 3% on average, while Abbe numbers were about a quarter too high, and absorption near the edge was often only half the measured."}, "notes": ["Local fields would lower the index and the absorption most for light polarised perpendicular to its chains.", "The onsets share the error of HSE06's gap. In our tests on 80 compounds of Cu or Ag, HSE06 missed the measured gap by 0.35 eV on average, and was usually too narrow.", "The remaining notes are on the crystal's structure and ground state.", "The gap in r²SCAN+rVV10 is typically 20 to 30% too narrow, by our tests."], "values": {"refractive_index_at_long_wavelengths": 1.95, "electronic_permittivity": 3.8, "refractive_index_at_589_nm": 2.02, "refractive_index_at_589_nm_by_polarisation": {"at 10° from a": 1.91, "along b": 2.03, "at 25° from c": 2.1}, "birefringence_at_long_wavelengths": 0.172, "birefringence_at_589_nm": 0.186, "abbe_number": 20, "onset_of_direct_absorption_at_1_per_μm_eV": 4.37, "onset_above_band_gap_eV": 0.37, "onset_of_direct_absorption_at_10_per_μm_eV": 4.46, "direct_absorption_at_589_nm_per_μm": 0, "efficiency_of_an_ideal_solar_cell_0.5_μm_thick_by_direct_absorption_percent": 0.0}, "structure": {"cell": {"a": 4.359, "b": 12.323, "c": 11.446, "beta": 105.09}, "sites": [["Ag", "4e", 0.1032, 0.2358, 0.0921], ["C", "4e", 0.0567, 0.014, 0.3374], ["C", "4e", 0.1092, 0.0358, 0.8755], ["C", "4e", 0.1212, 0.6168, 0.6492], ["C", "4e", 0.1375, 0.5297, 0.2804], ["C", "4e", 0.2879, 0.5664, 0.8625], ["C", "4e", 0.3209, 0.6312, 0.7666], ["C", "4e", 0.4415, 0.7507, 0.1475], ["N", "4e", 0.2013, 0.694, 0.575], ["N", "4e", 0.4755, 0.2158, 0.7373], ["H", "4e", 0.0212, 0.0651, 0.4102], ["H", "4e", 0.2606, 0.025, 0.9662], ["H", "4e", 0.3187, 0.5923, 0.2964], ["H", "4e", 0.4415, 0.578, 0.9528], ["H", "4e", 0.4399, 0.1838, 0.3835]], "relaxed_in": "r²SCAN+rVV10", "starting_structure": "a measured one from the Crystallography Open Database"}, "ground_state": {"method": "r²SCAN+rVV10", "program": "dft", "energy_above_hull_meV_per_atom": 209, "magnetic_order": "none"}, "notes_on_the_results": {"notes": ["Every transition is moved up by 0.79 eV, which makes the least direct gap 4.37 eV, as in HSE06. The band gap in HSE06 is 4.00 eV, and without phonons nothing is absorbed between the two.", "The transition across r²SCAN+rVV10's least direct gap, at Γ, is weak: its Kane energy 2|p|²/m is 0.62 eV, as a mean over polarisations. That is summed over the 2 transitions within about 0.03 eV of the lowest. The first transition at that point whose mean Kane energy is 1 eV or more lies 0.19 eV higher. But absorption is strong just above that gap, so the transition across the least direct gap doesn't describe the edge.", "The polarisations' onsets lie close together: their spread, from where one reaches 1 per μm to where all do, is 0.05 eV.", "Up to 11 eV, the mean ε₂, smoothed by 0.1 eV, has peaks of 5.5 at 5.1 eV, 5.1 at 5.9 eV, 2.8 at 7.8 eV and 2.5 at 9.1 eV."]}, "run_times": {"this_property": ["HSE06 single point with band energies (60 atoms, 12 k-points, bands at 8 k-points): 49 s on 16 vCPUs (AMD EPYC).", "r²SCAN+rVV10 single point with independent-particle optics (60 atoms, 45 k-points, 268 bands, k·p interpolation between the k-points): 62 s on 16 vCPUs (AMD EPYC).", "r²SCAN+rVV10 single point with independent-particle optics (60 atoms, 45 k-points, 1 k-point for the optics, 91 empty bands): 32 s on 16 vCPUs (AMD EPYC).", "Together these used 38 vCPU-minutes."]}}